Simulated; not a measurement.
{"formula": "La2WO6", "space_group": "P2_12_12_1", "property": "point defect", "of": {"defect": "La on W's site", "site": ["W", "4a", 0.0353, 0.3778, 0.1308]}, "method": {"name": "DD-RSH-CAM supercell at one k-point, with the atoms held where r²SCAN left them after a search in PBEsol, and corrected for its size", "program": "VASP 6.6.1, with our DFT code for the band gap and the permittivities, and pydefect 0.10.1 for the correction"}, "notes": ["Where La has a partly filled d or f shell, its levels are less sure, since its structures and spins come from semilocal functionals, and a hybrid too can misplace such a shell.", "The remaining notes are on the crystal's structure and ground state.", "In a wide-gap oxide of Ti, V, Nb, Ta, Mo or W, the gap in r²SCAN is typically 0 to 15% below the measured edge of absorption, by our tests."], "caution": "Some of these results are doubtful; see the notes after them.", "values": {"host_band_gap_eV": 5.8, "stable_charges": [3, 2, 1, -1, -3], "transition_levels": [{"charges": "+3/+2", "above_valence_band_eV": 2.07, "below_conduction_band_eV": 3.73}, {"charges": "+2/+1", "above_valence_band_eV": 2.22, "below_conduction_band_eV": 3.57}, {"charges": "+1/-1", "above_valence_band_eV": 2.43, "below_conduction_band_eV": 3.37}, {"charges": "-1/-3", "above_valence_band_eV": 2.78, "below_conduction_band_eV": 3.01}]}, "structure": {"cell": {"a": 7.517, "b": 10.39, "c": 12.809}, "sites": [["La", "4a", 0.02, 0.2229, 0.4131], ["La", "4a", 0.0676, 0.0844, 0.9154], ["La", "4a", 0.2367, 0.0476, 0.1739], ["La", "4a", 0.2387, 0.5544, 0.3657], ["W", "4a", 0.0353, 0.3778, 0.1308], ["W", "4a", 0.051, 0.7287, 0.819], ["O", "4a", 0.0011, 0.2928, 0.8162], ["O", "4a", 0.0227, 0.5576, 0.7701], ["O", "4a", 0.0256, 0.2033, 0.081], ["O", "4a", 0.0286, 0.9433, 0.0704], ["O", "4a", 0.0496, 0.5451, 0.2069], ["O", "4a", 0.0986, 0.9474, 0.4814], ["O", "4a", 0.1514, 0.2485, 0.6107], ["O", "4a", 0.1746, 0.6571, 0.9351], ["O", "4a", 0.1747, 0.3042, 0.2485], ["O", "4a", 0.1768, 0.8821, 0.8505], ["O", "4a", 0.1788, 0.8518, 0.2943], ["O", "4a", 0.2509, 0.5897, 0.5556]], "relaxed_in": "r²SCAN", "starting_structure": "a calculated one from the Materials Project"}, "ground_state": {"method": "r²SCAN", "program": "our DFT code", "energy_above_hull_meV_per_atom": 7, "magnetic_order": "none"}, "notes_on_the_results": {"notes": ["Charges from +3 to −3 were calculated, in a supercell of 144 atoms whose images lie 12.8 Å apart. There, at one mean-value k-point, away from Γ, VASP relaxed 27 defect structures with PBEsol, and then, with r²SCAN, the best at each charge that the defect held. A relaxation stops, often at its first step in the second functional, once it is predicted to gain under 4 meV more in the first or 8 meV in the second, and that gain is counted. One that runs out of steps may have up to 50 meV left. The size correction (after Kumagai and Oba) uses a static permittivity of 28 to 48 by axis. Of two sites it is on the one that is lowest at a charge of −3, by 0.29 eV in PBEsol. Its other charges were started only there, and on another site its levels may differ.", "VASP then ran DD-RSH-CAM on seven of the defect's structures and on the perfect cell, with the atoms held. Those are the states that were stable in r²SCAN or might become so, with any other spin that lay lowest in PBEsol but that neither of the two could hold, and the hybrid hasn't tested any other charge. The valence-band top is the perfect cell's highest level, moved by r²SCAN's step from its k-point to the true top, and the gap of 5.8 eV is DD-RSH-CAM's by our DFT code. These values leave out spin–orbit coupling, which narrows the ground state's gap by 0.09 eV. DD-RSH-CAM's share of exact exchange falls from 100% at short range to 21% at long range, which is the inverse of the crystal's electronic permittivity, and is half way between at 0.3 Å. Where a band edge is made of d levels whose shell isn't full, DD-RSH-CAM's gap can be far too wide: by 1 to 3 eV in the monoxides from MnO to NiO (Liu et al., 2020, J. Phys.: Condens. Matter 32, 015502). In our tests it is 0.7 eV too wide in TiO₂, whose shell is empty, and in LiCoO₂, whose cobalt has no moment, it is 6.5 eV where HSE06 gives 4.2.", "As the Fermi level rises through the gap, the defect's charge goes from +3 to +2, then +1, then −1, then −3. (+3/+2) lies 2.07 eV above the valence-band top and 3.73 eV below the conduction-band bottom. (+2/+1) lies 2.22 eV above the valence-band top and 3.57 eV below the conduction-band bottom. (+1/−1) lies 2.43 eV above the valence-band top and 3.37 eV below the conduction-band bottom. It takes more than one electron at once (negative U), and there the charge 0 lies 0.10 eV higher. (−1/−3) lies 2.78 eV above the valence-band top and 3.01 eV below the conduction-band bottom. It takes more than one electron at once (negative U), and there the charge −2 lies 0.15 eV higher.", "Counting from the valence-band top, the study from r²SCAN's energies, in HSE06's gap of 4.7 eV, has (+3/+2) at 1.25 eV; (+2/+1) at 1.45 eV; (+1/−1) at 1.65 eV; (−1/−3) at 1.79 eV. That puts (+3/+2) 3.50 eV, (+2/+1) 3.29 eV, (+1/−1) 3.09 eV and (−1/−3) 2.95 eV below HSE06's conduction-band bottom.", "At a charge of −3, it has 6 O at 2.30 to 2.43 Å, where W had 6 O at 1.89 to 2.00 Å, and one O atom has moved 0.7 Å away from the defect's site. At a charge of −1, it has 6 O at 2.19 to 2.43 Å, where W had 6 O at 1.89 to 2.00 Å, and one O atom has moved 1.6 Å off its site, and two O have formed a bond of 1.50 Å. At a charge of +1, it has 6 O at 2.24 to 2.48 Å, where W had 6 O at 1.89 to 2.00 Å, and lies 0.6 Å off the site, and 2 O atoms have moved 1.2 to 1.5 Å off their sites, and two O have formed a bond of 1.48 Å. At a charge of +2, with one unpaired electron and 90% of the atoms' spin on two O, it has 6 O at 2.20 to 2.57 Å, where W had 6 O at 1.89 to 2.00 Å, and lies 0.7 Å off the site, and one O atom has moved 2.4 Å off its site, and two O have formed a bond of 1.36 Å. At a charge of +3, it has 7 O at 2.22 to 2.67 Å, where W had 6 O at 1.89 to 2.00 Å, and lies 1.0 Å off the site, and 2 O atoms have moved 1.4 to 1.5 Å off their sites, and two O have formed a bond of 1.44 Å.", "At a charge of +2, DD-RSH-CAM leaves a force of 2.3 eV/Å, net of any in the perfect cell, on an atom, so that state might gain up to some tenths of an eV by relaxing.", "This La has no valence electron left to give once the defect's charge is −3, so at −1, +1 and +3 the further holes are on the host's atoms. Only the nearest neighbours are listed, so longer bonds may be left out.", "The charge +2 is stable by only 0.08 eV, which is within this method's error, so it may not be stable at all.", "The remaining notes are on the crystal's structure and ground state.", "The crystal lies 7 meV per atom above another structure of this formula, one from the Materials Project in space group P2_12_12_1 too but with its atoms arranged differently."], "on_the_method": {"known_error": "This sort of defect wasn't checked systematically, but donors' levels deeper than 0.1 eV were 0.4 eV from measured ones on average, and anion vacancies' 0.2 eV."}}, "run_times": {"this_property": ["Our DFT code, r²SCAN DFPT permittivity and Born charges with their ground state (72 atoms, 12 k-points, further k-points of its own for the field's response): 7 s on one H100 GPU.", "Our DFT code, RPA@r²SCAN dielectric matrix at one q-point with its ground state (72 atoms, 1 k-point, 4,173 empty bands, 100 eV screening cutoff): 6.9 min on 16 vCPUs (AMD EPYC).", "Our DFT code, DD-RSH-CAM single point (72 atoms, 4 k-points): 4.8 min on 32 vCPUs (AMD EPYC).", "Our DFT code, DD-RSH-CAM's screened stand-in single point with band energies (72 atoms, 4 k-points, bands at 5 k-points): 11 min on 32 vCPUs (AMD EPYC).", "Our DFT code, r²SCAN single point (72 atoms, 12 k-points): 78 s on 4 vCPUs (Intel Xeon Platinum 8259CL).", "Our DFT code, HSE06 single point with band energies (72 atoms, 4 k-points, bands at 5 k-points): 13 min on 32 vCPUs (AMD EPYC).", "Our DFT code, r²SCAN single point with band energies (72 atoms, 24 k-points, bands at 4 k-points): 2.6 min on 4 vCPUs (Intel Xeon 6975P-C).", "Our DFT code, r²SCAN DFPT Γ-point phonons, permittivity and Born charges with their ground state (72 atoms, 12 k-points, further k-points of its own for the field's response): 10 min on 16 vCPUs (AMD EPYC).", "pydefect, finite-size charge corrections, 36 runs: 2 to 4 s each on 4 vCPUs, summing to 92 s.", "Its runs, timed or not, include those on the perfect crystal, and the semilocal search for the defect's structures."]}}